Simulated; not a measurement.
{"formula": "C22H34Cu2I2O4S4", "space_group": "C2/m", "property": "point defect", "of": {"defect": "H vacancy", "site_is_one_of": [["H", "4g", 0, 0.3685, 0], ["H", "8j", 0.0825, 0.1491, 0.1324], ["H", "8j", 0.0846, 0.3668, 0.7806], ["H", "8j", 0.102, 0.4439, 0.6772], ["H", "8j", 0.0769, 0.1559, 0.627], ["H", "8j", 0.1932, 0.1954, 0.0208], ["H", "8j", 0.2156, 0.2389, 0.3716], ["H", "8j", 0.159, 0.2628, 0.7567], ["H", "8j", 0.2095, 0.1305, 0.8027]]}, "method": {"name": "HSE06 supercell at one k-point, with the atoms held where r²SCAN+rVV10 left them after a search in PBEsol, and corrected for its size", "program": "VASP 6.6.1, with our DFT code for the band gap and the permittivities, and pydefect 0.10.1 for the correction"}, "notes": ["The remaining notes are on the crystal's structure and ground state.", "r²SCAN binds monovalent Cu in halides too weakly against divalent Cu and the metal, by 0.3 to 0.5 eV for each Cu atom in our tests against measurement. So it makes the real CuCl, CuBr and CuI unstable, and halides with less Cu too stable.", "r²SCAN+rVV10 puts Cu's and Ag's filled d levels too high, so such a compound's gap is typically 0.6 to 1.1 eV too narrow, and can close."], "caution": "Some of these results are doubtful; see the notes after them.", "values": {"host_band_gap_eV": 3.59, "stable_charges": [1, 0, -1], "transition_levels": [{"charges": "+1/0", "above_valence_band_eV": 0.18, "below_conduction_band_eV": 3.41}, {"charges": "0/-1", "above_valence_band_eV": 3.35, "below_conduction_band_eV": 0.24}]}, "structure": {"cell": {"a": 8.159, "b": 18.673, "c": 9.286, "beta": 106.4}, "sites": [["Cu", "4i", 0.1692, 0, 0.5552], ["H", "4g", 0, 0.3685, 0], ["H", "8j", 0.0825, 0.1491, 0.1324], ["H", "8j", 0.0846, 0.3668, 0.7806], ["H", "8j", 0.102, 0.4439, 0.6772], ["H", "8j", 0.0769, 0.1559, 0.627], ["H", "8j", 0.1932, 0.1954, 0.0208], ["H", "8j", 0.2156, 0.2389, 0.3716], ["H", "8j", 0.159, 0.2628, 0.7567], ["H", "8j", 0.2095, 0.1305, 0.8027], ["C", "4g", 0, 0.4267, 0], ["C", "8j", 0.01, 0.4624, 0.8708], ["C", "8j", 0.0252, 0.418, 0.7414], ["C", "8j", 0.0806, 0.1972, 0.0637], ["C", "8j", 0.2361, 0.265, 0.272], ["C", "8j", 0.2087, 0.1578, 0.6984], ["O", "8j", 0.086, 0.2608, 0.1493], ["S", "8j", 0.1765, 0.3974, 0.4017], ["I", "4i", 0.0266, 0, 0.2598]], "relaxed_in": "r²SCAN+rVV10", "starting_structure": "a measured one from the Crystallography Open Database"}, "ground_state": {"method": "r²SCAN+rVV10", "program": "our DFT code", "energy_above_hull_meV_per_atom": 147, "magnetic_order": "none"}, "notes_on_the_results": {"notes": ["Charges from +3 to −1 were calculated, in a supercell of 136 atoms whose images lie 10.2 Å apart. There, at one mean-value k-point, away from Γ, VASP relaxed ten defect structures with PBEsol, and then, with r²SCAN+rVV10, the best at each charge that the defect held. A relaxation stops, often at its first step in the second functional, once it is predicted to gain under 4 meV more in the first or 8 meV in the second, and that gain is counted. One that runs out of steps may have up to 50 meV left. The size correction (after Kumagai and Oba) uses a static permittivity of 3.4 to 3.9 by axis. Of the nine sites that H has, only three were calculated.", "VASP then ran HSE06 on three of the defect's structures and on the perfect cell, with the atoms held. Those are the states that were stable in r²SCAN or might become so, and the hybrid hasn't tested any other charge. The valence-band top is the perfect cell's highest level, moved by r²SCAN's step from its k-point to the true top, and the gap of 3.6 eV is HSE06's by our DFT code. These values leave out spin–orbit coupling, which narrows the ground state's gap by 0.05 eV.", "As the Fermi level rises through the gap, the defect's charge goes from +1 to 0, then −1. (+1/0) lies 0.18 eV above the valence-band top and 3.41 eV below the conduction-band bottom. (0/−1) lies 3.35 eV above the valence-band top and 0.24 eV below the conduction-band bottom.", "Counting from the valence-band top, the study from r²SCAN+rVV10's energies, in the same gap, has (+1/0) at 0.16 eV; (0/−1) at 3.24 eV.", "At a charge of +1, its nearest C (at first 1.10 Å away) moves about 0.4 Å outwards. At a charge of 0, with one unpaired electron and 67% of the atoms' spin on one C, its nearest C (at first 1.10 Å away) moves about 0.1 Å outwards. At a charge of −1, its nearest C (at first 1.10 Å away) moves about 0.15 Å inwards.", "At a charge of +1, HSE06 leaves a force of 0.9 eV/Å, net of any in the perfect cell, on an atom, so that state might gain up to some tenths of an eV by relaxing.", "It didn't settle on every site, so a lower one may have been missed.", "In the study in r²SCAN, the last electron at a charge of −1 is bound hardly more deeply, if at all, than one that traps itself in the perfect crystal, which gains 0.48 eV with its self-interaction avoided. So it may belong or pass to the host, and that charge may not be stable. HSE06 often makes so wide a gap too narrow, by a few tenths of an eV or, in the widest, by over 2 eV, so levels may lie further from one edge or both than is given, and one just inside the true gap may be missed."], "on_the_method": {"known_error": "This sort of defect wasn't checked systematically, but donors' levels deeper than 0.1 eV were 0.3 eV from measured ones on average, and anion vacancies' 0.5 eV."}}, "run_times": {"this_property": ["Our DFT code, r²SCAN single point, 2 runs (68 atoms): 10 s (20 k-points) and 17 s (60 k-points) on 16 vCPUs (AMD EPYC).", "Our DFT code, r²SCAN single point with band energies, 4 runs (68 atoms): from 12 s (20 k-points, bands at 10 k-points) to 24 s (20 k-points, bands at 31 k-points) on 16 vCPUs, summing to 70 s.", "Our DFT code, HSE06 single point with band energies (68 atoms, 20 k-points, bands at 1 k-point): 4.9 min on 32 vCPUs (Intel Xeon).", "Our DFT code, r²SCAN DFPT Γ-point phonons, permittivity and Born charges with their ground state (68 atoms, 24 k-points, further k-points of its own for the field's response): 6.0 min on 16 vCPUs (Intel Xeon).", "pydefect, finite-size charge corrections, 9 runs: 2 to 3 s each on 4 vCPUs, summing to 20 s.", "Its runs, timed or not, include those on the perfect crystal, and the semilocal search for the defect's structures."]}}